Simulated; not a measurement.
{"formula": "PtTi2Se6", "space_group": "C2/m", "property": "Bader charges", "method": {"name": "r²SCAN+rVV10, with Bader's analysis of the density", "program": "our DFT code", "known_error": "In our tests on over 100 crystals, our DFT code's and VASP's mean charges of an element differed by 0.01 e in the median, and by about 0.3 e at most, in perchlorates, where our DFT code's match a calculation with all the electrons."}, "notes": ["Sites are numbered by element in the order of the structure's list, and are given only where an element's atoms differ by 0.05 e or more.", "A Bader charge is not an oxidation state: in a salt it's usually smaller, and in an alloy it also counts how the atoms share the space.", "Our own script averages the atoms' charges, and gives any maximum of the density on a bond between two like atoms of a non-metal or metalloid to those atoms.", "Electrons between the atoms, as in an electride, count as an atom's unless the density has a maximum there.", "The values leave out spin–orbit coupling."], "caution": "The crystal's structure or ground state is in some doubt; see the notes after the results.", "values": {"mean_charges_e": {"Pt": 0.17, "Ti": 1.73, "Se": -0.6}, "charges_of_unlike_sites_e": {"Se1": -0.6, "Se2": -0.88, "Se3": -0.33}, "mean_basin_volumes_Å3": {"Pt": 17.2, "Ti": 9.5, "Se": 27.9}}, "structure": {"cell": {"a": 15.911, "b": 3.608, "c": 7.442, "beta": 107.48}, "sites": [["Pt", "2a", 0, 0, 0], ["Ti", "4i", 0.3313, 0, 0.6705], ["Se", "4i", 0.1663, 0, 0.0839], ["Se", "4i", 0.1642, 0, 0.5714], ["Se", "4i", 0.4995, 0, 0.7646]], "relaxed_in": "r²SCAN+rVV10", "starting_structure": "a calculated one from the Alexandria database"}, "ground_state": {"method": "r²SCAN+rVV10", "program": "our DFT code", "energy_above_hull_meV_per_atom": 48, "magnetic_order": "none"}, "notes_on_the_results": {"notes": ["The remaining notes are on the crystal's structure and ground state.", "The ground state's bands, in r²SCAN+rVV10, touch or overlap only slightly, and that functional can close a real gap."]}, "run_times": {"this_property": ["Our DFT code, r²SCAN+rVV10 single point with Bader charges (9 atoms, 450 k-points): 19 s on 16 vCPUs (AMD EPYC)."]}}